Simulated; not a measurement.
{"fragment": "CH3C(CH)CH2", "formula": "C4H6", "face": "hexagonal MoSi₂(10-11)", "about": "Part of a network of reactions for the thermal atomic layer deposition of MoSi2 on itself. The slab was cut from the crystal at rev-vdW-DF2's lattice (a = 4.612, c = 6.600 Å), and is 6.8 Å thick, with its lowest 45% of atoms held and Si outermost. In rev-vdW-DF2 it had the lowest surface energy, by only 0.7%, of 24 endings of 6 low-index faces that aren't polar, each in its smallest cell, at chemical potentials midway between those of the film's equilibria with its two neighbouring solids. In rev-vdW-DF2's tests of this slab with Cl, CO and an adatom, a finer k-mesh than the energies' moved an energy of adsorption by up to 0.02 eV (1.5%), a wider cell (where the site was the same) by 0.02 eV (1.3%), and more held layers by 0.03 eV (2.0%), where the percentages are of those energies' mean size. The solid MoSi2 of a cycle's reactions is the usual form, against which this one's static energy is +0.028 eV an atom in rev-vdW-DF2. The film is taken to be this form of the crystal, though it may grow in another, or be amorphous.", "method": "Plane-wave PAW DFT. rev-vdW-DF2 made the structures and vibrations, from starts that learned potentials proposed, and r²SCAN+rVV10, optB88-vdW and RPBE are single points on those structures. optB88-vdW is close kin to rev-vdW-DF2, so their agreement shows little, and RPBE has no dispersion, so it binds large fragments too weakly. A star marks what is adsorbed. Each fragment is alone in its cell on a clean face, where a film that grows is crowded and rough. Energies are electronic, with no zero-point energy unless they say so. The slab is Mo18Si42, with its lowest 27 atoms held, in a cell of 1.07 nm² by 25 Å, with a dipole correction. Its k-mesh is 2×2 shifted for structures and 3×3 for energies, which are extrapolated from a Gaussian smearing of 0.2 eV. Each energy had a search for lower electronic states. rev-vdW-DF2's also tested for a magnet, and the other methods have spin only where it found one. Free molecules and solids were relaxed in rev-vdW-DF2 too, in cells and meshes of their own, and each method has one cutoff for them and the slab. Atoms count as bonded within 1.22 times the sum of their covalent radii plus 0.1 Å, and hollows of different stacking aren't told apart. Wavenumbers are with the slab held still, so by the reduced mass the stretch of a bond to one of its atoms is too low, by up to about half where that atom is much the lighter.", "search": "The learned potential PET-MAD relaxed 112 starts, which were made by docking it at random sites. It then tried 64 changes to the lowest. Another learned potential relaxed 144 more starts. DFT relaxed 4 of the proposed structures.", "known_errors": ["Against 9 binding energies of H, O and small molecules on Ru, Rh and Ir, derived from measurements, the mean absolute error was 0.33 eV (29% of the mean size) in rev-vdW-DF2, 0.49 (43%) in r²SCAN+rVV10, 0.33 (29%) in optB88-vdW and 0.29 (25%) in RPBE. In rev-vdW-DF2, all of them were too strong. RPBE's error is mostly that of NH₃ and two alkanes, which it binds too weakly or not at all. In rev-vdW-DF2, 7 differences between them of over 0.2 eV (0.61 on average) were 25% off, and 100% had the right sign. So rev-vdW-DF2 missed our pass mark (0.2 eV and 25%, with differences under 50% off and 85% right in sign). Trends between faces are barely tested. No measured case had a halogen, a precursor or a large ligand, or was on Mo or a compound.", "A random 75 early fragments were searched again, about three times as hard and from another seed. In rev-vdW-DF2 that found a state over 0.1 eV lower (3% of a mean formation energy) in 6 of them, by at most 0.8 eV. The larger ones among them had had about 50 to 65 starts on PET-MAD, where later ones have 112."], "first_starts_that_became_something_else_on_PET-MAD": {"cyclo[C(CH3)CH2CH]*": 3}, "formation_energy_eV": {"reaction": "4 CH4(g) → CH3C(CH)CH2* + 5 H2(g)", "rev-vdW-DF2": 2.74, "r²SCAN+rVV10": 3.0, "optB88-vdW": 2.69, "RPBE": 4.15, "range": "1.46 eV, 46% of their mean size (0.31 eV without RPBE)", "signs": "agree"}, "in_rev-vdW-DF2": {"bonded": "C to 1 Mo and 1 Si; C to 1 Si", "bonds_to_the_slab_Å": {"C1–Si(s)": [1.88], "C1–Mo(s)": [2.62], "C4–Si(s)": [1.95]}, "own_bonds_Å": {"C1–C3": 1.38, "C3–C4": 1.5, "C3–C7": 1.5}, "bader_charge_e": -1.27, "bader_charges_e": {"C1": -0.84, "C3": 0.0, "C4": -0.61, "C7": 0.01}, "work_function_eV": {"clean": 5.07, "with_it": 4.37}, "d_band_centre_of_the_bonded_atoms_when_clean_eV": -0.1, "largest_move_of_a_slab_atom_Å": 0.56, "poses_and_their_eV_above_it_on_the_structures_mesh": [["C to 1 Mo and 1 Si; C to 1 Si", 0.0], ["C to 1 Mo and 1 Si; C to 1 Si", 0.27], ["C to 1 Si (×2)", 0.48]], "structure_Å": "C1 0.00 0.00 1.01; H2 0.07 1.01 1.44; C3 0.85 -0.94 1.55; C4 0.72 -2.42 1.34; H5 1.62 -2.94 1.69; H6 -0.13 -2.78 1.96; C7 1.93 -0.53 2.50; H8 1.76 -1.00 3.48; H9 1.99 0.56 2.63; H10 2.91 -0.90 2.16; Mo(s) 1.03 1.01 -1.18; Si(s) -1.57 -0.47 0.10; Si(s) 0.24 -3.02 -0.45"}, "run_times": ["a search for a fragment's poses with the learned potential PET-MAD (70 atoms): 301 s on 16 vCPUs (Intel Xeon).", "relaxations with a learned potential, and not DFT (70 atoms): 20 s on one shared H100.", "rev-vdW-DF2 relaxation of a slab, 5 runs (60 to 70 atoms): 35 to 343 s each on 16 vCPUs (Intel Xeon).", "rev-vdW-DF2 single point on a slab, with a search for lower electronic states, 3 runs (60 to 70 atoms): 21 to 257 s each on 16 vCPUs (AMD EPYC, Intel Xeon).", "r²SCAN+rVV10 single point on a slab, with a search for lower electronic states, 2 runs (60 to 70 atoms): 94 to 213 s each on 16 vCPUs (Intel Xeon).", "optB88-vdW single point on a slab, with a search for lower electronic states, 2 runs (60 to 70 atoms): 27 to 38 s each on 16 vCPUs (AMD EPYC, Intel Xeon).", "RPBE single point on a slab, with a search for lower electronic states, 2 runs (60 to 70 atoms): 25 to 33 s each on 16 vCPUs (AMD EPYC, Intel Xeon).", "rev-vdW-DF2 force constants of an adsorbate by finite differences in the DFT code, 2 runs (70 atoms): 365 to 558 s each on 16 vCPUs (AMD EPYC, Intel Xeon)."]}